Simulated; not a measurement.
{"formula": "Ge2Sb2Se5", "space_group": "P-3m1", "property": "band gap", "method": {"name": "HSE06, without phonons or spin–orbit coupling, but for the values that name the coupling", "program": "dft", "known_error": "In our tests HSE06 closed several narrow gaps, of up to 0.3 eV, and an optical one of 0.75 eV. A zero can also be false where the real crystal has a lower symmetry."}, "notes": ["The calculation keeps the crystal's symmetry, so it could miss a gap that needs orbitals or charges to order, or atoms to pair."], "caution": "The crystal's structure or ground state is in some doubt; see the notes after the results.", "structure": {"cell": {"a": 3.948, "c": 16.946}, "sites": [["Ge", "2c", 0, 0, 0.3393], ["Sb", "2d", "1/3", "2/3", 0.1129], ["Se", "1a", 0, 0, 0], ["Se", "2d", "1/3", "2/3", 0.4145], ["Se", "2d", "1/3", "2/3", 0.7929]], "relaxed_in": "r²SCAN+rVV10", "starting_structure": "a calculated one from the Alexandria database"}, "values": {"band_gap_eV": 0.0, "band_gap_with_spin_orbit_eV": 0.0}, "ground_state": {"method": "r²SCAN+rVV10", "program": "dft", "energy_above_hull_meV_per_atom": 65, "band_gap_eV": 0.0, "band_gap_with_spin_orbit_eV": 0.0, "magnetic_order": "none"}, "notes_on_the_results": {"notes": ["The valence and conduction bands overlap, by at least 0.05 eV.", "When HSE06 is made self-consistent with spin–orbit coupling, any gap is still under 0.05 eV.", "The remaining notes are on the crystal's structure and ground state.", "Another structure of this formula, one from OQMD in space group P-3m1 too but with its atoms arranged differently, lies 22 meV per atom below the crystal.", "The ground state's bands, in r²SCAN+rVV10, touch or overlap only slightly, and that functional can close a real gap."]}, "run_times": {"this_property": ["HSE06 single point with band energies (9 atoms, 98 k-points, bands at 6 k-points): 47 s on 16 vCPUs (AMD EPYC).", "HSE06+SOC single point with band energies (9 atoms, 98 k-points, bands at 3 k-points): 3.0 min on 32 vCPUs (AMD EPYC).", "Together these used 1.8 vCPU-hours."]}}